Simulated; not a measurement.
{"formula": "Hf2InAl", "space_group": "P4/mmm", "property": "plasma frequency and Fermi velocity", "method": {"name": "r²SCAN", "program": "The DFT code and BoltzTraP2 26.3.1", "known_error": "In our tests on 28 metals, its plasma frequencies missed the measured ones by 13% in the median and were mostly too high, most of all in the magnets Fe and FeSn, at 1.7 and 2.6 times the measured."}, "notes": ["BoltzTraP2 interpolated the bands from 231 irreducible k-points. The sums over the Fermi surface are at 300 K, without spin–orbit coupling. The plasma frequency is Drude's, unscreened. All electrons are taken to have one mean free path λ, which isn't calculated. Correlations that make electrons heavier are left out."], "values": {"plasma_frequency_eV": 5.26, "rms_fermi_velocity_1e5_m_per_s": 5.98, "resistivity_times_mean_free_path_1e-16_ohm_m2": 10.9, "lowest_plasma_frequency_eV": 4.73, "highest_plasma_frequency_eV": 5.51, "resistivity_times_mean_free_path_along_best_axis_1e-16_ohm_m2": 10.0, "resistivity_times_mean_free_path_along_worst_axis_1e-16_ohm_m2": 13.4}, "structure": {"cell": {"a": 4.299, "c": 4.331}, "sites": [["Hf", "2e", 0, 0.5, 0.5], ["In", "1a", 0, 0, 0], ["Al", "1c", 0.5, 0.5, 0]], "relaxed_in": "r²SCAN", "starting_structure": "a calculated one from the Alexandria database"}, "ground_state": {"method": "r²SCAN", "program": "dft", "energy_above_hull_meV_per_atom": 67, "magnetic_order": "none"}, "notes_on_the_results": {"notes": ["The plasma frequency is 5.51 eV in the ab plane and 4.73 along c, with a root mean square of 5.26. On their own k-mesh, these sums have 0.59 states per eV and atom at the Fermi level.", "The resistivity times λ is 10.0 × 10⁻¹⁶ Ω m² in the ab plane and 13.4 along c, with a harmonic mean of 10.9."]}, "run_times": {"this_property": ["r²SCAN single point with band energies, 3 runs (4 atoms, 588 k-points): from 9 s (bands at 100 k-points) to 16 s (bands at 320 k-points) on 4 vCPUs (Intel Xeon), summing to 37 s.", "BoltzTraP2, band interpolation and Boltzmann transport, 2 runs (4 atoms, 5 bands): 8 s (100 irreducible k-points) and 8 s (231 irreducible k-points) on 4 vCPUs (AMD EPYC).", "Together these used 3.5 vCPU-minutes."]}}